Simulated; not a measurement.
{"material": "amorphous SiO₂/largely crystalline HfO₂ with an oxide layer of 50% Nb and 50% Ta", "family": "dipole layers between amorphous silica and largely crystalline hafnia", "design": {"dopant": "Nb", "codopant": "Ta", "share": 50}, "added_cations_1e14_per_cm2": {"Nb": 3.63, "Ta": 3.63}, "method": "Learned potentials made this structure. NEP89 quenched the two films, and PET-MAD relaxed them, and then, with every mass set to 25 u, melted the middle of the stack at 5000 K, held it at 3200 K for 4.5 ps, cooled it to 1400 K in 9 ps and then to 100 K, and relaxed it. r²SCAN at 500 eV (PAW, Γ point, dipole correction) then relaxed it for up to 12 steps, towards 0.12 eV/Å. Atoms tagged 0 stayed where the potentials put them, and those tagged 2 moved as one body. The undoped stacks' and crystalline oxides' values were calculated beforehand in the DFT code, with the same PAW files. A threshold shift is the vacuum step of a blank, which is the same stack with a layer of HfO₂, less this stack's.", "check_against_measurements": "This method missed its check: for six elements, differences between mean shifts were 0.32 V off, where 0.25 was allowed and predicting no change gives 0.44. That supports a large change's direction, and not its size. The other quantities are unchecked. No measured shift was compared for Nb.", "limits": "There is no silicon channel, gate metal or fixed charge, and the layer was put at the interface by hand. The potentials have no explicit long-range electrostatics. PET-MAD's energies favour large dipoles more than r²SCAN's do, so it probably exaggerates differences between layers. The slab's free faces can set its gap. The melt's height is fixed by an assumed volume for each oxide, which the added thickness mostly repeats.", "note": "This is one small glass. Its step scatters from glass to glass by 0.6 to 1.2 V, depending on the layer, so only the mean of many is a prediction. A state's shares are as the DFT code divides it among the atoms, and another division would give other shares.", "zero_of_the_shifts": "The blank only adds HfO₂ to HfO₂, which should shift nothing, yet its vacuum step lies 0.26 ± 0.05 V from that of the stack with no layer, for an unknown cause. So the zero of these shifts is unsure by about that much, and those from the blank were mostly more negative than the measured ones. This layer's mean shift is negative from the blank and positive from the stack with no layer, so the calculation doesn't show which way it moves a threshold.", "threshold_shift_of_all_cells_V": {"mean": -0.201, "standard_error": 0.067, "cells": 128, "mean_from_the_stack_with_no_layer": 0.063}, "r2SCAN": {"vacuum_step_hafnia_less_silica_eV": -1.222, "slab_gap_eV": 3.63, "highest_filled_state_shares": {"O": 0.95, "Si": 0.0, "Hf": 0.05, "Ta": 0.0, "Nb": 0.0}, "lowest_empty_state_shares": {"O": 0.36, "Si": 0.02, "Hf": 0.04, "Ta": 0.09, "Nb": 0.5}, "threshold_shift_V": -0.422, "largest_force_left_eV_per_angstrom": 0.063, "dopants": {"Nb": {"effective_coordination_number": 4.91, "oxygen_bond_angstrom": 1.922, "share_of_its_oxygens_on_Si": 0.3, "share_of_its_oxygens_on_Hf": 0.55}, "Ta": {"effective_coordination_number": 5.73, "oxygen_bond_angstrom": 1.985, "share_of_its_oxygens_on_Si": 0.22, "share_of_its_oxygens_on_Hf": 0.7}}, "Si_O_Si_bridges": 42, "oxygens_on_one_Si": 12, "O_O_bonds": 0}, "structure_from_the_learned_potentials": {"cell_angstrom": [10.5, 10.5, 30.0], "elements": "O Si Si O O Si Si O O Si O O Si O O O O O Si O O O O O O O O O Si O O Si O O O Si Si O O O Si O O O Si O O Si O O Si Si Si O Si O O O O Si O O Si Si Si O Si Si O O O O O O Hf O Hf Hf O O O O Hf Hf O Hf O O O O O O Hf Hf O O Hf Hf O O Hf O O Hf Hf O O O O Hf Hf O O Hf O O Hf O O O O O Hf O O Hf O Hf O Hf O O O O Hf O O O Hf O O O O Hf O O O Ta Nb O O O O O Ta Nb O Ta O Ta Nb O O O O O O O O O Nb O", "tags": "0111010000010110100011110101010100000000111101111010001110010101110110011122112221212211122212112211221222211112112111221212121112222212112211211111111111111111111111111111", "positions_angstrom": [[0.079, 10.281, 7.821], [7.934, 2.491, 14.391], [7.266, 5.401, 10.934], [0.87, 3.569, 9.939], [1.404, 2.57, 7.617], [6.516, 3.008, 9.297], [5.028, 10.358, 7.185], [2.867, 2.865, 5.507], [10.083, 4.404, 7.841], [9.795, 4.608, 6.229], [2.537, 8.238, 8.59], [0.967, 8.973, 15.181], [1.362, 2.436, 5.996], [8.823, 8.273, 11.865], [4.361, 0.164, 11.103], [9.0, 10.304, 5.662], [7.572, 6.817, 10.206], [5.268, 10.115, 8.765], [1.043, 3.939, 8.417], [8.203, 4.44, 5.878], [8.597, 9.249, 9.436], [6.476, 5.643, 12.379], [10.195, 2.458, 11.803], [0.488, 8.792, 10.462], [4.459, 1.349, 6.882], [10.289, 9.97, 12.979], [0.972, 0.906, 5.605], [4.212, 8.075, 10.476], [0.024, 10.211, 6.184], [8.245, 4.119, 14.472], [4.045, 9.175, 6.652], [4.073, 1.755, 10.922], [6.815, 3.069, 7.661], [0.403, 8.743, 5.662], [2.076, 5.134, 8.022], [9.358, 0.05, 8.873], [3.682, 5.298, 8.244], [0.218, 3.483, 5.469], [10.279, 6.094, 5.78], [7.656, 1.917, 5.542], [3.353, 6.707, 10.75], [5.973, 8.528, 16.011], [8.542, 4.499, 11.42], [2.396, 1.785, 10.771], [0.621, 7.326, 6.403], [3.968, 5.5, 9.839], [4.655, 2.541, 12.24], [5.034, 9.466, 10.267], [6.487, 9.145, 10.908], [2.228, 7.192, 6.192], [10.401, 8.624, 12.016], [4.264, 2.882, 6.353], [7.805, 0.562, 6.407], [8.265, 0.832, 7.952], [8.631, 2.86, 11.501], [5.075, 2.302, 9.71], [6.466, 4.542, 9.834], [6.435, 10.212, 6.403], [4.238, 3.925, 7.611], [7.511, 8.194, 15.932], [4.31, 6.599, 7.491], [1.768, 6.681, 10.317], [3.308, 7.849, 7.201], [0.769, 2.083, 10.608], [1.142, 7.805, 9.309], [10.277, 0.983, 9.881], [7.058, 3.302, 6.09], [7.856, 8.374, 10.585], [3.361, 6.455, 12.366], [5.545, 3.432, 5.474], [0.199, 7.421, 7.987], [7.772, 2.351, 10.179], [7.247, 8.114, 20.088], [7.338, 3.51, 17.355], [4.179, 3.768, 23.005], [0.297, 3.771, 24.48], [5.501, 9.139, 20.343], [0.5, 8.842, 20.469], [5.595, 5.523, 22.522], [3.065, 5.518, 22.717], [2.739, 0.267, 24.528], [1.777, 5.03, 18.644], [6.843, 2.017, 24.106], [5.308, 5.729, 19.863], [8.316, 5.518, 22.718], [6.844, 9.017, 24.106], [3.996, 3.005, 15.463], [4.684, 1.988, 18.568], [9.639, 7.167, 20.879], [7.988, 7.266, 24.529], [5.548, 3.771, 24.478], [5.592, 2.021, 22.52], [1.101, 5.708, 16.783], [1.594, 9.016, 24.107], [7.768, 7.01, 14.792], [1.943, 5.934, 14.972], [1.594, 5.517, 24.108], [4.18, 7.268, 23.007], [9.096, 1.617, 15.1], [1.609, 7.067, 20.514], [1.594, 2.017, 24.106], [0.298, 0.271, 24.479], [4.406, 3.866, 20.705], [9.431, 3.768, 23.006], [9.43, 7.27, 23.006], [0.297, 7.272, 24.482], [0.343, 2.022, 22.522], [5.716, 5.073, 15.433], [9.806, 5.562, 18.873], [4.278, 8.202, 17.035], [2.988, 3.484, 19.233], [3.066, 9.017, 22.718], [4.224, 0.237, 20.829], [0.444, 2.114, 16.762], [7.989, 0.267, 24.528], [10.368, 10.47, 16.934], [5.455, 3.483, 16.842], [2.198, 1.642, 19.96], [2.738, 7.265, 24.53], [3.065, 2.02, 22.716], [9.99, 8.488, 18.763], [8.315, 9.019, 22.718], [3.169, 0.469, 18.564], [2.74, 3.767, 24.531], [2.322, 7.44, 17.388], [9.429, 0.269, 23.004], [10.091, 0.225, 20.844], [5.734, 1.811, 20.414], [1.653, 3.906, 20.783], [4.179, 0.269, 23.005], [5.547, 0.272, 24.478], [0.345, 5.522, 22.523], [8.316, 2.019, 22.716], [5.547, 7.271, 24.481], [8.455, 3.848, 18.964], [0.344, 9.021, 22.522], [9.977, 2.4, 18.606], [4.506, 4.542, 18.216], [6.844, 5.517, 24.107], [5.594, 9.021, 22.523], [4.57, 7.298, 20.887], [7.194, 3.033, 20.15], [7.99, 3.767, 24.53], [0.328, 2.067, 20.465], [1.708, 9.591, 19.051], [9.672, 3.835, 20.844], [1.093, 1.023, 15.064], [0.634, 5.494, 20.376], [6.989, 5.464, 14.218], [0.209, 3.987, 16.347], [0.625, 7.434, 12.832], [2.239, 2.183, 17.574], [5.086, 6.975, 18.339], [4.582, 0.197, 14.88], [2.335, 7.286, 13.741], [2.698, 10.189, 14.625], [6.764, 0.198, 20.289], [0.884, 8.79, 17.265], [2.859, 1.28, 13.527], [10.037, 10.337, 14.846], [4.523, 1.911, 14.087], [7.849, 2.231, 12.787], [7.92, 7.568, 17.373], [3.509, 8.137, 15.024], [6.429, 2.298, 14.963], [8.48, 9.353, 15.342], [2.496, 9.203, 13.073], [7.299, 5.589, 19.451], [10.414, 7.242, 16.658], [4.642, 9.567, 18.514], [8.458, 7.201, 19.13], [2.726, 9.963, 16.768]]}, "structure_after_r2SCAN": {"cell_angstrom": [10.5, 10.5, 30.0], "elements": "O Si Si O O Si Si O O Si O O Si O O O O O Si O O O O O O O O O Si O O Si O O O Si Si O O O Si O O O Si O O Si O O Si Si Si O Si O O O O Si O O Si Si Si O Si Si O O O O O O Hf O Hf Hf O O O O Hf Hf O Hf O O O O O O Hf Hf O O Hf Hf O O Hf O O Hf Hf O O O O Hf Hf O O Hf O O Hf O O O O O Hf O O Hf O Hf O Hf O O O O Hf O O O Hf O O O O Hf O O O Ta Nb O O O O O Ta Nb O Ta O Ta Nb O O O O O O O O O Nb O", "tags": "0111010000010110100011110101010100000000111101111010001110010101110110011122112221212211122212112211221222211112112111221212121112222212112211211111111111111111111111111111", "positions_angstrom": [[0.079, 10.281, 7.821], [7.823, 2.589, 14.305], [7.23, 5.424, 10.844], [0.859, 3.588, 9.941], [1.404, 2.57, 7.617], [6.491, 3.004, 9.274], [5.028, 10.358, 7.185], [2.867, 2.865, 5.507], [10.083, 4.404, 7.841], [9.795, 4.608, 6.229], [2.537, 8.238, 8.59], [0.858, 9.084, 15.012], [1.362, 2.436, 5.996], [8.788, 8.225, 11.798], [4.352, 0.187, 11.091], [9.0, 10.304, 5.662], [7.531, 6.828, 10.09], [5.268, 10.115, 8.765], [1.043, 3.939, 8.417], [8.203, 4.44, 5.878], [8.575, 9.25, 9.4], [6.412, 5.701, 12.253], [10.158, 2.484, 11.777], [0.461, 8.806, 10.413], [4.459, 1.349, 6.882], [10.197, 10.028, 12.836], [0.972, 0.906, 5.605], [4.206, 8.091, 10.458], [0.024, 10.211, 6.184], [8.145, 4.206, 14.361], [4.045, 9.175, 6.652], [4.043, 1.768, 10.855], [6.815, 3.069, 7.661], [0.403, 8.743, 5.662], [2.076, 5.134, 8.022], [9.358, 0.05, 8.873], [3.682, 5.298, 8.244], [0.218, 3.483, 5.469], [10.279, 6.094, 5.78], [7.656, 1.917, 5.542], [3.352, 6.724, 10.727], [5.85, 8.617, 15.784], [8.514, 4.536, 11.337], [2.371, 1.776, 10.695], [0.621, 7.326, 6.403], [3.96, 5.505, 9.835], [4.62, 2.614, 12.131], [5.027, 9.482, 10.266], [6.477, 9.153, 10.905], [2.228, 7.192, 6.192], [10.346, 8.645, 11.95], [4.264, 2.882, 6.353], [7.805, 0.562, 6.407], [8.265, 0.832, 7.952], [8.602, 2.899, 11.451], [5.053, 2.283, 9.642], [6.417, 4.542, 9.777], [6.435, 10.212, 6.403], [4.238, 3.925, 7.611], [7.394, 8.307, 15.73], [4.31, 6.599, 7.491], [1.762, 6.693, 10.312], [3.308, 7.849, 7.201], [0.745, 2.097, 10.596], [1.139, 7.807, 9.298], [10.262, 0.986, 9.881], [7.058, 3.302, 6.09], [7.821, 8.365, 10.528], [3.369, 6.475, 12.337], [5.545, 3.432, 5.474], [0.199, 7.421, 7.987], [7.753, 2.362, 10.14], [7.135, 8.211, 19.906], [7.23, 3.646, 17.142], [4.042, 3.872, 22.78], [0.16, 3.875, 24.255], [5.383, 9.234, 20.116], [0.388, 8.959, 20.259], [5.457, 5.627, 22.297], [2.927, 5.622, 22.492], [2.602, 0.37, 24.303], [1.671, 5.138, 18.465], [6.705, 2.121, 23.881], [5.215, 5.83, 19.682], [8.179, 5.622, 22.493], [6.706, 9.12, 23.881], [3.868, 3.122, 15.321], [4.578, 2.11, 18.356], [9.513, 7.268, 20.657], [7.851, 7.37, 24.304], [5.41, 3.875, 24.252], [5.454, 2.125, 22.295], [0.966, 5.812, 16.635], [1.456, 9.119, 23.882], [7.706, 7.105, 14.633], [1.897, 5.974, 14.868], [1.456, 5.621, 23.883], [4.043, 7.372, 22.782], [9.0, 1.732, 15.016], [1.483, 7.173, 20.316], [1.456, 2.121, 23.881], [0.16, 0.374, 24.254], [4.292, 3.96, 20.512], [9.293, 3.872, 22.781], [9.292, 7.373, 22.781], [0.16, 7.376, 24.257], [0.205, 2.126, 22.297], [5.596, 5.188, 15.279], [9.708, 5.682, 18.635], [4.186, 8.307, 16.864], [2.865, 3.595, 19.053], [2.928, 9.121, 22.493], [4.097, 0.34, 20.589], [0.345, 2.239, 16.56], [7.852, 0.37, 24.303], [10.262, 10.569, 16.744], [5.334, 3.577, 16.698], [2.062, 1.752, 19.749], [2.601, 7.368, 24.305], [2.928, 2.123, 22.492], [9.891, 8.601, 18.56], [8.178, 9.122, 22.492], [3.061, 0.588, 18.365], [2.602, 3.871, 24.306], [2.226, 7.542, 17.213], [9.292, 0.372, 22.779], [9.971, 0.332, 20.617], [5.627, 1.912, 20.208], [1.529, 4.003, 20.595], [4.041, 0.372, 22.78], [5.41, 0.376, 24.253], [0.207, 5.626, 22.298], [8.178, 2.123, 22.491], [5.409, 7.375, 24.256], [8.35, 3.965, 18.74], [0.206, 9.125, 22.297], [9.866, 2.516, 18.386], [4.393, 4.671, 18.048], [6.707, 5.621, 23.882], [5.457, 9.125, 22.298], [4.441, 7.401, 20.671], [7.077, 3.133, 19.906], [7.852, 3.871, 24.305], [0.197, 2.17, 20.244], [1.618, 9.695, 18.867], [9.546, 3.953, 20.616], [0.991, 1.128, 14.869], [0.514, 5.6, 20.176], [6.899, 5.558, 14.097], [0.078, 4.104, 16.153], [0.559, 7.458, 12.772], [2.133, 2.302, 17.376], [5.019, 7.102, 18.164], [4.452, 0.296, 14.759], [2.272, 7.318, 13.64], [2.577, 10.279, 14.438], [6.644, 0.296, 20.084], [0.794, 8.896, 17.084], [2.768, 1.38, 13.358], [9.917, 10.447, 14.691], [4.416, 2.011, 13.973], [7.784, 2.276, 12.714], [7.808, 7.719, 17.182], [3.403, 8.246, 14.872], [6.316, 2.373, 14.852], [8.341, 9.49, 15.157], [2.394, 9.261, 12.91], [7.208, 5.696, 19.245], [10.316, 7.357, 16.457], [4.554, 9.702, 18.283], [8.345, 7.316, 18.927], [2.602, 10.066, 16.584]]}, "run_times": ["melt and quench of 2 cells with the learned potential PET-MAD, 64 runs (172 atoms): 2,566 to 5,999 s each on 4 vCPUs (AMD EPYC, Intel Xeon).", "r²SCAN relaxation, 128 runs (172 atoms): 135 to 1,030 s each on 16 vCPUs (AMD EPYC, Intel Xeon).", "HSE06 single point, 4 runs (172 atoms): 442 to 1,088 s each on 16 vCPUs (AMD EPYC, Intel Xeon)."]}